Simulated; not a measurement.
{"formula": "Ti5MnRh6", "space_group": "P2/m", "property": "relaxed structure and formation energy", "method": {"name": "r²SCAN", "program": "dft", "known_error": "On magnetic metals in our tests, it missed measured formation enthalpies by 0.08 eV per atom and volumes by 2% on average. Its competing phases and elements may have used any of our builds. Put on one zero, their energies agreed within 0.13 meV per atom in nine of ten, but about one magnetic run in fifty ended in another state."}, "notes": ["A learned potential took the relaxation's first steps, and DFT finished it. No distortion of lower symmetry was looked for, except any that an order of spins or orbitals brings, so the crystal may be unstable against one.", "The hull is built from a list of measured and predicted phases of these elements, in the same method. Most of those were relaxed by a learned potential and then loosely by DFT, which in a few left the potential's cell as it was.", "In our tests the cohesive energies of 22 transition metals missed by 0.4 eV per atom on average, and a compound carries its elements' errors in proportion.", "The states at the Fermi level are averaged over about 0.1 eV.", "A label such as Ti1 counts that element's sites, in the structure's order.", "The formation energy is relative to ω-Ti (lower in r²SCAN than its usual form), antiferromagnetic δ-Mn (lower in r²SCAN than its usual form) and fcc Rh.", "Our list of phases has no other structure of this formula, so none was compared.", "r²SCAN can give a metal moments that are too large, or that the real one lacks, and can choose the wrong order."], "values": {"formation_energy_eV_per_atom": -0.779, "energy_above_hull_meV_per_atom": 16, "cohesive_energy_eV_per_atom": 5.72, "band_gap_eV": 0.0, "states_at_fermi_level_per_eV_per_atom": 0.75, "unenhanced_sommerfeld_coefficient_mJ_per_K2_per_mol_of_atoms": 1.76, "density_g_per_cm3": 8.63, "volume_Å3_per_atom": 14.62, "magnetic_order": "antiferromagnetic", "kind_of_order_is_decided_in_this_method": true, "net_moment_μB_per_formula_unit": 0.0, "dimensions_of_bonding": 3, "is_polar": false, "nearest_neighbours_Å": {"Ti–Rh": 2.62, "Mn–Rh": 2.69}, "neighbours": {"Ti1": "8 Rh (4 at 2.66 and 4 at 2.76 Å), 4 Ti (2 at 2.90 and 2 at 3.35 Å) and 2 Mn at 2.97 Å", "Ti2": "8 Rh at 2.62 to 2.70 Å and 6 Ti at 2.90 to 3.35 Å", "Ti3": "8 Rh at 2.64 to 2.68 Å, 1 Mn at 2.86 Å and 4 Ti (2 at 2.97, 1 at 3.18 and 1 at 3.32 Å)", "Mn": "8 Rh (4 at 2.69 and 4 at 2.75 Å) and 4 Ti (2 at 2.86 and 2 at 2.97 Å)", "Rh1": "6 Ti (2 at 2.64, 2 at 2.65 and 2 at 2.66 Å), 2 Mn at 2.69 Å and 4 Rh (1 at 2.92, 2 at 2.98 and 1 at 3.02 Å)", "Rh2": "7 Ti at 2.62 to 2.76 Å, 1 Mn at 2.75 Å and 5 Rh at 2.96 to 3.09 Å"}, "lowest_mixture_of_other_formulas": [{"formula": "TiRh", "space_group": "Cmcm", "share_of_atoms": 0.667, "formation_energy_eV_per_atom": -0.814, "structure_is_by_analogy": true}, {"formula": "TiMnRh2", "space_group": "Fm-3m", "share_of_atoms": 0.333, "formation_energy_eV_per_atom": -0.756, "structure_is_from": "the Materials Project"}], "energy_above_that_mixture_meV_per_atom": 16}, "structure": {"cell": {"a": 4.453, "b": 5.932, "c": 6.8, "beta": 102.44}, "sites": [["Ti", "1a", 0, 0, 0], ["Ti", "2m", 0.3212, 0, 0.671], ["Ti", "2n", 0.3208, 0.5, 0.6782], ["Mn", "1b", 0, 0.5, 0], ["Rh", "2j", 0.5, 0.2457, 0], ["Rh", "4o", 0.1887, 0.2505, 0.3458]], "relaxed_in": "r²SCAN", "before_relaxation": {"source": "a calculated one from the Alexandria database", "space_group": "P2/m", "cell": {"a": 4.494, "b": 5.927, "c": 6.826, "beta": 101.94}, "sites": [["Ti", "1a", 0, 0, 0], ["Ti", "2m", 0.3188, 0, 0.6706], ["Ti", "2n", 0.3159, 0.5, 0.6793], ["Mn", "1b", 0, 0.5, 0], ["Rh", "2j", 0.5, 0.2468, 0], ["Rh", "4o", 0.1912, 0.2511, 0.345]]}}, "run_times": {"relaxation_and_ground_state": ["The learned potential PET-OMat, first guess at the structure, which DFT may not use (12 atoms): 13 s on 4 vCPUs (AMD EPYC).", "r²SCAN single point (12 atoms, 54 k-points, spin-polarised): 18 s on 4 vCPUs (AMD EPYC).", "r²SCAN single point, 17 runs (spin-polarised): from 11 s (12 atoms, 192 k-points, light settings) to 60 s (48 atoms, 48 k-points, light settings) on 16 vCPUs, summing to 6.5 min.", "r²SCAN relaxation, 3 runs (spin-polarised): from 32 s (12 atoms, 250 k-points, 6 steps) to 61 s (12 atoms, 540 k-points, 5 steps) on 16 vCPUs (AMD EPYC), summing to 2.6 min.", "r²SCAN single point with band energies (24 atoms, 270 k-points, bands at 176 k-points, spin-polarised): 1.9 min on 16 vCPUs (AMD EPYC).", "Together these used 3.0 vCPU-hours."]}}